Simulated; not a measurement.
{"formula": "SrCaO2", "space_group": "I4_1/amd", "property": "point defect", "of": {"defect": "F on O's site"}, "method": {"name": "HSE06 supercell at one k-point, with the atoms held where r²SCAN left them after a search in PBEsol, and corrected for its size", "program": "VASP 6.6.1, with our DFT code for the band gap and the permittivities, and pydefect 0.10.1 for the correction"}, "notes": ["Charges from +1 to −1 were calculated, in a supercell of 64 atoms whose images lie 10.0 Å apart. There, at one mean-value k-point, away from Γ, VASP relaxed ten defect structures with PBEsol, and then, with r²SCAN, the best at each charge that the defect held. A relaxation stops, often at its first step in the second functional, once it is predicted to gain under 4 meV more in the first or 8 meV in the second, and that gain is counted. One that runs out of steps may have up to 50 meV left. The size correction (after Kumagai and Oba) uses a static permittivity of 16 to 22 by axis.", "Only the nearest neighbours are listed, so longer bonds may be left out.", "The remaining notes are on the crystal's structure and ground state.", "The gap in r²SCAN is typically 20 to 30% too narrow, by our tests."], "caution": "Some of these results are doubtful; see the notes after them.", "structure": {"origin_choice": 2, "cell": {"a": 5, "c": 9.926}, "sites": [["Sr", "4a", 0, 0.75, 0.125], ["Ca", "4b", 0, 0.25, 0.375], ["O", "8e", 0, 0.25, 0.1351]], "relaxed_in": "r²SCAN", "starting_structure": "a calculated one from the Alexandria database"}, "values": {"host_band_gap_eV": 5.02, "stable_charges": [1, 0], "further_charges_may_be_stable": true, "transition_levels": [{"charges": "+1/0", "above_valence_band_eV": 5.0, "below_conduction_band_eV": 0.02, "kind": "shallow donor"}]}, "ground_state": {"method": "r²SCAN", "program": "our DFT code", "energy_above_hull_meV_per_atom": 35, "magnetic_order": "none"}, "notes_on_the_results": {"notes": ["VASP then ran HSE06 on two of the defect's structures and on the perfect cell, with the atoms held. Those are the states that were stable in r²SCAN or might become so, and the hybrid hasn't tested any other charge. The valence-band top is the perfect cell's highest level, moved by r²SCAN's step from its k-point to the true top, and the gap of 5.0 eV is HSE06's by our DFT code.", "As the Fermi level rises through the gap, the defect's charge goes from +1 to 0. (+1/0) is shallow: no deeper state of its electron was found, and a hydrogen-like model with a calculated band mass of 0.54 free-electron masses binds it by roughly 0.019 eV. No negative state was found to be stable in the gap.", "Counting from the valence-band top, the study from r²SCAN's energies, in the same gap, has (+1/0) shallow, about 0.019 eV from the conduction-band bottom by a hydrogen-like model.", "At a charge of +1, it has 3 Ca at 2.49 to 2.62 Å and 3 Sr at 2.56 to 2.64 Å, where O had 3 Ca at 2.38 to 2.50 Å and 3 Sr at 2.50 to 2.58 Å.", "In HSE06 some of the charge is in a band at a charge of 0, so that state is left out.", "At a charge of −1 the extra electrons spread widely from each of the search's usual starting structures that settled in PBEsol, whose conduction band lies too low. So four distorted starting structures were relaxed again at a k-point where that band lies 0.76 eV higher. None gave a settled structure with those electrons localised in the gap. A DX centre isn't ruled out.", "These further numbers aren't settled. A state at a charge of 0 isn't counted, since some of the charge is in a band. If it is counted, then by HSE06's own states, at +1 and 0, (+1/0) lies 0.18 eV inside the conduction band. The energy of so spread an electron depends on the cell. At its one k-point, the perfect crystal's lowest empty level lies 0.45 eV above the conduction-band bottom, and the electron gains up to 0.13 eV by exchange with itself.", "A shallow level's depth isn't the hybrid's own, since the model takes its mass and permittivity from the study in r²SCAN. HSE06 often makes so wide a gap too narrow, by a few tenths of an eV or, in the widest, by over 2 eV, so levels may lie further from one edge or both than is given, and one just inside the true gap may be missed.", "The remaining notes are on the crystal's structure and ground state.", "Another structure of this formula, one from Alexandria in space group R-3m, lies 6 meV per atom below the crystal."], "on_the_method": {"known_error": "Twenty donors' levels were 0.13 eV from measured ones on average, but the eight deeper than 0.1 eV were 0.3 off and the worst 1.2."}}, "run_times": {"this_property": ["Our DFT code, r²SCAN single point (8 atoms, 75 k-points): 4 s on 4 vCPUs (AMD EPYC).", "Our DFT code, HSE06 single point with band energies (8 atoms, 75 k-points, bands at 1 k-point): 17 s on 16 vCPUs (AMD EPYC).", "Our DFT code, r²SCAN single point with band energies (8 atoms, 147 k-points, bands at 4 k-points): 5 s on 4 vCPUs (AMD EPYC).", "Our DFT code, r²SCAN DFPT Γ-point phonons, permittivity and Born charges with their ground state (8 atoms, 75 k-points, further k-points of its own for the field's response): 26 s on 4 vCPUs (AMD EPYC).", "pydefect, finite-size charge corrections, 10 runs: 2 s each on 4 vCPUs, summing to 20 s.", "Its runs, timed or not, include those on the perfect crystal, and the semilocal search for the defect's structures."]}}